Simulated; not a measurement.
{"title": "Diffusion of Cu through ZrSi₂, by Zr vacancies", "series": ["Cu in silicides, on a metal's site", "Guests in ZrSi₂, on the Zr site"], "method": "Plane-wave PAW DFT in our DFT code, in a neutral periodic cell of the ideal crystal, of fixed size, at 0 K, with no zero-point energy or spin–orbit coupling. The learned potential PET-MAD-S 1.6 proposed starting structures, and gives none of the values. r²SCAN relaxed them with quicker settings: a 2×2×2 k-mesh, a smearing of 0.2 eV, coarser grids, larger cores for a host's late metals, and plane waves that fade out around 390 eV. r²SCAN's energies are single points at those structures, on a 5×5×5 mesh (interpolated from a coarser one) with that cutoff at 450 eV and a search for lower electronic and magnetic states, and are extrapolated from a smearing of 0.1 eV to none. PBEsol, RPBE and optB86b-vdW gave single points on the coarse mesh, with spin only where r²SCAN has moments and with those structures stretched to each one's own lattice, and take r²SCAN's correction for the mesh.", "search": "The potential found 32 forms and tried 140 paths between them. r²SCAN then made 40 relaxations, screened the saddles that could matter by single points, and made 42 climbing-image elastic bands, from bent starts. No saddle's vibrations were calculated. The search allows one vacancy, within 6.6 Å of the guest, and at most one host atom on a wrong site, so it leaves out clusters of vacancies. This is diffusion through the perfect lattice, while in a real film grain boundaries are often much faster.", "definitions": "The migration barrier is the highest saddle of the lowest path found on which the guest can travel without end, over the defect's lowest form. The pair has to travel as a whole, so the vacancy must also get round the guest, or leave it and come back. A binding energy is positive where the two attract. The activation energies are the highest saddle over the lone guest on its site, with and without the cost of making the vacancy, and hold at low temperature while few guests are paired. But where a vacancy costs less than the binding energy, most guests on these sites are paired in equilibrium, so the one with equilibrium vacancies counts from the pair, and equals the migration barrier. Clusters aren't allowed for. A guest that prefers another sort of site has to pay that difference too. A removed host atom goes to a reservoir at either of two limits. Each is where the host meets that pure element (hexagonal close-packed Zr; diamond-cubic Si) or, if that comes first, where the other element's vacancies cost nothing. Each method has its own limits, which are named as in r²SCAN. These are outer bounds, which ignore antisites, the host's other compounds and any that the guest would form. A relaxation volume is by how much the defect would swell the crystal at a fixed shape (which the bulk modulus also assumes), and directions are on the conventional cell's three axes.", "known_errors": "Against measurements, the main method's activation energies with equilibrium vacancies, taken at a pure element's chemical potential or midway between the two and not at these records' narrower limits, were 51% off on average (2.25 eV, and at worst 101% too high, for Mo in MoSi₂) for 10 cases in TiC, ZrC, NbC, NiAl, MoSi₂, TiSi₂, CoSi₂ and TiN, and 9 were too high. That misses our mark for the values. The other functionals erred alike. The cell's size and the search's limits explain a part. The rest, which wasn't tested, is probably that real samples are off stoichiometry, and diffuse by clusters of defects or along boundaries. So diffusion in a real film may be many decades faster. The barrier wasn't checked apart from the other terms. In tests, a final mesh 1.6 times as dense moved 9 barriers by 0.01 eV on average (0.4% of their size, and 0.03 eV at most), and 21 vacancies' formation energies by 0.03 eV on average (1.4% of their size, and 0.13 eV at most). Cells of twice the size moved 14 barriers by 0.09 eV on average (3.0% of their size, and 0.39 eV at most), and 12 vacancies' formation energies by 0.07 eV on average (2.3% of their size, and 0.29 eV at most). VASP in our DFT code's place moved 7 barriers by 0.01 eV on average (0.3% of their size, and 0.02 eV at most), and 4 vacancies' formation energies by 0.01 eV on average (0.3% of their size, and 0.02 eV at most). The search can miss a lower path or form. Of 53 routes that a test searched again, twice as hard and with other potentials, 4 ended with a saddle or a resting form over 0.1 eV lower, and 2 with one that much higher, by up to 23% of the barrier. Binding energies are less sure in proportion. The denser mesh moved 7 of them by 0.03 eV on average (9% of their size, and 0.06 eV at most), and the larger cells moved 10 by 0.04 eV (10%, and 0.14 eV at most).", "host": {"name": "ZrSi₂", "structure": "ZrSi₂ type (C49)", "space_group": "Cmcm (63)", "r²SCAN lattice constants, Å": [3.688, 14.868, 3.666], "r²SCAN bulk modulus, GPa": 133, "supercell": "120 sites, at least 13.93 Å from their images", "formation energy, eV per atom": {"r²SCAN": -0.66, "PBEsol": -0.76, "RPBE": -0.63, "optB86b-vdW": -0.67}, "r²SCAN mean Bader charges, e": {"Zr": 1.44, "Si": -0.72}, "r²SCAN chemical potentials, in eV from the pure elements'": {"Zr-rich (where Si vacancies cost nothing)": {"Zr": -0.4, "Si": -0.79}, "Si-rich": {"Zr": -1.99, "Si": 0.0}}}, "values": {"migration barrier, eV": {"r²SCAN": 3.16, "PBEsol": 3.35, "RPBE": 3.07, "optB86b-vdW": 3.16}, "vacancy's formation energy, eV": {"against pure Zr": {"r²SCAN": 3.59, "PBEsol": 3.58, "RPBE": 3.28, "optB86b-vdW": 3.44}, "Zr-rich (where Si vacancies cost nothing)": {"r²SCAN": 3.19, "PBEsol": 3.58, "RPBE": 3.05, "optB86b-vdW": 3.44}, "Si-rich": {"r²SCAN": 1.61, "PBEsol": 1.3, "RPBE": 1.39, "optB86b-vdW": 1.43}}, "activation energy with equilibrium vacancies, eV": {"Zr-rich (where Si vacancies cost nothing)": {"r²SCAN": 6.43, "PBEsol": 6.98, "RPBE": 6.19, "optB86b-vdW": 6.68}, "Si-rich": {"r²SCAN": 4.84, "PBEsol": 4.7, "RPBE": 4.53, "optB86b-vdW": 4.67}}, "binding energy of the lowest pair, eV": {"r²SCAN": -0.08, "PBEsol": -0.05, "RPBE": -0.08, "optB86b-vdW": -0.08}, "activation energy at a fixed concentration of vacancies, eV": {"r²SCAN": 3.24, "PBEsol": 3.4, "RPBE": 3.14, "optB86b-vdW": 3.24}, "the path's highest hop that moves the guest": {"in which": "an atom of Zr moves 2.17 Å, an atom of Si moves 1.74 Å and the guest moves 1.67 Å", "its top over the lowest pair, eV": {"r²SCAN": 3.16, "PBEsol": 3.35, "RPBE": 3.07, "optB86b-vdW": 3.16}}, "directions": "That barrier is for travel along [1 0 0] or any equivalent. A vacancy that goes further than 6.6 Å from the guest wasn't tried, and might open more directions at that barrier.", "migration barrier within the (0 1 0) plane or any equivalent (an upper bound), eV": {"r²SCAN": 3.46, "PBEsol": 3.72, "RPBE": 3.37, "optB86b-vdW": 3.49}, "migration barrier in all three dimensions (an upper bound), eV": {"r²SCAN": 5.37, "PBEsol": 5.45, "RPBE": 5.06, "optB86b-vdW": 5.35}, "agreement": "r²SCAN, PBEsol, RPBE and optB86b-vdW put the migration barrier from 3.07 to 3.35 eV, a spread of 9% of r²SCAN's value."}, "rates": {"about": "Each is log₁₀ of a rate in s⁻¹, as ν exp(−E/kT) with that functional's energy. ν is 4.6 THz, the frequency in a sine-shaped well of the limiting hop's r²SCAN height, length and mass. That leaves out the entropy and the number of equivalent hops, which can add two or more decades, and an error of 0.1 eV is 0.75 decades at 400 °C.", "one pair's passages over the highest saddle": {"100 °C": {"r²SCAN": -30.0, "PBEsol": -32.6, "RPBE": -28.7, "optB86b-vdW": -30.0}, "400 °C": {"r²SCAN": -11.0, "PBEsol": -12.4, "RPBE": -10.3, "optB86b-vdW": -11.0}, "800 °C": {"r²SCAN": -2.2, "PBEsol": -3.1, "RPBE": -1.7, "optB86b-vdW": -2.2}}}, "the lowest form, in r²SCAN": {"form": "The guest lies off the sites, 1.9 Å from the nearest. Empty sites: Zr (2.8 Å from the guest), Zr (4.6 Å from the guest).", "guest's nearest atoms' distances, Å": {"Si": [2.26, 2.26, 2.27, 2.31, 2.35], "Zr": [2.88, 2.91]}, "guest's Bader charge, e": -0.73, "guest's Bader volume, Å³": 14.0, "guest's moment, μB": 0.0, "relaxation volume, Å³": -4.6, "atoms around the guest (x y z from it, Å)": "Si 2.12 0.75 -0.07; Si 0.08 -2.26 -0.05; Si -2.11 0.84 -0.12; Si -0.03 0.82 -2.17; Si -0.01 1.13 2.07; Zr -1.86 -1.32 1.74; Zr -0.01 2.90 -0.13; Zr 1.83 -1.34 -1.97; Zr -1.86 -1.35 -1.95"}, "the highest saddle, in r²SCAN": {"on a hop in which": "an atom of Zr moves 2.17 Å, an atom of Si moves 1.74 Å and the guest moves 1.67 Å", "guest's nearest atoms' distances, Å": {"Si": [2.25, 2.28, 2.31, 2.35, 2.59], "Zr": [2.78]}, "guest's Bader charge, e": -0.36, "guest's Bader volume, Å³": 13.5, "guest's moment, μB": 0.0, "relaxation volume, Å³": 1.7, "atoms around the guest (x y z from it, Å)": "Si -1.78 1.02 0.92; Si 0.37 -0.89 -2.07; Si 0.17 -2.04 1.07; Si 1.99 0.94 0.84; Si -1.62 -1.81 -0.89; Zr 0.15 0.18 2.77; Si -1.66 2.46 -0.99; Si -1.60 0.90 -2.75; Si 2.00 2.46 -0.99; Si 2.05 -2.39 -1.23; Zr 0.16 3.29 0.86"}, "path": {"about": "Energies here are r²SCAN's with the quicker settings, over form A, which is the lowest with the final ones. These hops can be repeated without end, and each round advances the guest by 1.84 Å along [1 0 0] on average.", "forms": {"A": {"energy, eV": 0.0, "form": "The guest lies off the sites, 1.9 Å from the nearest. Empty sites: Zr (2.8 Å from the guest), Zr (4.6 Å from the guest)."}, "B": {"energy, eV": 0.69, "form": "The guest is on a site of Si, 0.33 Å from its centre. Empty or shared sites: Zr (2.5 Å from the guest), Zr (3.1 Å from the guest). An atom of Si (2.4 Å from the guest) lies off the sites, 2.31 Å from an atom of Si."}, "C": {"energy, eV": 0.03, "form": "The guest lies off the sites, 0.95 Å from the nearest. Empty sites: Zr (1.0 Å from the guest), Zr (4.1 Å from the guest)."}, "D": {"energy, eV": 2.94, "form": "The guest lies off the sites, 1.01 Å from the nearest. Empty or shared sites: Zr (1.0 Å from the guest), Si (3.5 Å from the guest), Zr (5.4 Å from the guest), Zr (5.4 Å from the guest). An atom of Si lies off the sites, 2.26 Å from the guest. An atom of Zr (4.6 Å from the guest) lies off the sites, 2.55 Å from an atom of Si."}, "E": {"energy, eV": 0.14, "form": "The guest lies off the sites, 1.99 Å from the nearest. Empty sites: Zr (2.9 Å from the guest), Zr (2.9 Å from the guest)."}}, "hops": [{"from": "A", "to": "B", "in which": "an atom of Si moves 2.37 Å and the guest moves 2.13 Å", "top, eV": 1.44}, {"from": "B", "to": "C", "in which": "an atom of Si moves 1.98 Å and the guest moves 1.62 Å", "top, eV": 0.8}, {"from": "C", "to": "D", "in which": "an atom of Zr moves 2.17 Å, an atom of Si moves 1.74 Å and the guest moves 1.67 Å", "top, eV": 3.11}, {"from": "D", "to": "C", "in which": "an atom of Zr moves 2.17 Å, an atom of Si moves 1.74 Å and the guest moves 1.67 Å", "top, eV": 3.11}, {"from": "C", "to": "E", "in which": "the guest moves 2.29 Å", "top, eV": 1.02}, {"from": "E", "to": "C", "in which": "the guest moves 2.16 Å", "top, eV": 1.04}, {"from": "C", "to": "B", "in which": "an atom of Si moves 1.98 Å and the guest moves 1.62 Å", "top, eV": 0.8}, {"from": "B", "to": "A", "in which": "an atom of Si moves 2.37 Å and the guest moves 2.13 Å", "top, eV": 1.44}]}, "run_times": ["r²SCAN relaxation of the perfect supercell, in our DFT code (120 atoms): 83 s on 16 vCPUs (AMD EPYC).", "r²SCAN single points at the full cutoff, on the fine mesh with a search for lower electronic states, and on the coarse mesh, in our DFT code, 10 runs (119 to 120 atoms): 28 to 39 s each on one H100.", "single points in PBEsol, RPBE, optB86b-vdW, in our DFT code, 4 runs (119 to 120 atoms): 11 to 51 s each on one H100.", "relaxations of a reference crystal or molecule in each functional, in our DFT code, 8 runs (1 to 8 atoms): 6 to 79 s each on 8 vCPUs (AMD EPYC).", "a search for forms and paths with the learned potential PET-MAD-S 1.6, which only proposes structures (119 atoms): 4,642 s on 8 vCPUs (AMD EPYC).", "a stretch of the search for the lowest path, which is many r²SCAN relaxations and elastic bands, in our DFT code (119 atoms): 1,092 s on one H100.", "a search for single sites' forms with the learned potential PET-MAD-S 1.6, which only proposes structures, 2 runs (119 to 120 atoms): 90 to 249 s each on 4 vCPUs (Intel Xeon).", "r²SCAN relaxations of one site, in our DFT code, 2 runs (119 to 120 atoms): 181 to 412 s each on 8 vCPUs (AMD EPYC, AMD EPYC 9755)."]}